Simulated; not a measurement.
{"formula": "Sr3Sc2O6", "space_group": "I4/mmm", "property": "refractive index and optical absorption", "method": {"name": "r²SCAN by independent particles, moved to HSE06's gap, without excitons, local fields, phonons or spin–orbit coupling", "program": "dft", "known_error": "In our tests on 54 crystals with direct gaps over 1.2 eV, it missed the refractive index measured below the gap by 3% on average, while Abbe numbers were about a quarter too high, and absorption near the edge was often only half the measured."}, "notes": ["Coordinates of k are in the reciprocal axes of the conventional cell.", "The remaining notes are on the crystal's structure and ground state.", "The gap in r²SCAN is typically 20 to 30% too narrow, by our tests."], "values": {"refractive_index_at_long_wavelengths": 1.89, "electronic_permittivity": 3.57, "refractive_index_at_589_nm": 1.92, "refractive_index_at_589_nm_by_polarisation": {"across c": 1.91, "along c": 1.95}, "birefringence_at_long_wavelengths": 0.033, "birefringence_at_589_nm": 0.035, "abbe_number": 37, "onset_of_direct_absorption_at_1_per_μm_eV": 4.93, "onset_above_band_gap_eV": 0.88, "onset_of_direct_absorption_at_10_per_μm_eV": 5.94, "direct_absorption_at_589_nm_per_μm": 0, "efficiency_of_an_ideal_solar_cell_0.5_μm_thick_by_direct_absorption_percent": 0.0}, "structure": {"cell": {"a": 4.056, "c": 20.066}, "sites": [["Sr", "2a", 0, 0, 0], ["Sr", "4e", 0, 0, 0.1811], ["Sc", "4e", 0, 0, 0.3986], ["O", "4e", 0, 0, 0.3013], ["O", "8g", 0, 0.5, 0.0826]], "relaxed_in": "r²SCAN", "starting_structure": "a calculated one, made by putting other elements into a structure from the Materials Project or the Crystallography Open Database and relaxing it with the learned potential PET-OMat"}, "ground_state": {"method": "r²SCAN", "program": "dft", "energy_above_hull_meV_per_atom": 35, "magnetic_order": "none"}, "notes_on_the_results": {"notes": ["Every transition is moved up by 1.01 eV, which makes the least direct gap 4.04 eV, as in HSE06. That is also its band gap.", "The transition across r²SCAN's least direct gap, at the zone-boundary point k = (0.5, 0.5, 0), is forbidden or nearly so: its Kane energy 2|p|²/m is under 0.01 eV. No transition at that point up to 3.0 eV higher has a mean Kane energy of 1 eV.", "Direct absorption that is under 1 per μm, but can still matter in a thick piece, begins at the least direct gap of 4.04 eV.", "Some polarisation reaches 1 per μm at 4.92 eV, and at 5.17 eV all of them do, a spread of 0.25 eV. By axis, it is first reached at 4.92 eV across c and 5.17 eV along c.", "Up to 11 eV, the mean ε₂, smoothed, has peaks of 5.7 at 7.4 eV and 4.8 at 10.4 eV.", "The onsets share the error of HSE06's gap. In our tests on crystals other than halides to which it gave 4 to 6 eV, HSE06 missed 14 measured band gaps by 0.4 eV on average, nearly always too narrow, and 28 edges of absorption by as much, either way."]}, "run_times": {"this_property": ["HSE06 single point with band energies (11 atoms, 49 k-points, bands at 2 k-points): 7 s on 16 vCPUs (AMD EPYC).", "r²SCAN single point with independent-particle optics, 2 runs (11 atoms, 100 k-points): 8 s (1 k-point for the optics, 44 empty bands) and 75 s (61 empty bands) on 4 vCPUs.", "Together these used 7.4 vCPU-minutes."]}}